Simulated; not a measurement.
{"material": "amorphous SiO₂/largely crystalline HfO₂ with an oxide layer of 75% Ta and 25% Mo", "family": "dipole layers between amorphous silica and largely crystalline hafnia", "design": {"dopant": "Mo", "codopant": "Ta", "share": 75}, "added_cations_1e14_per_cm2": {"Mo": 1.81, "Ta": 5.44}, "method": "Learned potentials made this structure. NEP89 quenched the two films, and PET-MAD relaxed them, and then, with every mass set to 25 u, melted the middle of the stack at 5000 K, held it at 3200 K for 4.5 ps, cooled it to 1400 K in 9 ps and then to 100 K, and relaxed it. r²SCAN at 500 eV (PAW, Γ point, dipole correction) then relaxed it for up to 12 steps, towards 0.12 eV/Å. Atoms tagged 0 stayed where the potentials put them, and those tagged 2 moved as one body. The undoped stacks' and crystalline oxides' values were calculated beforehand in the DFT code, with the same PAW files. A threshold shift is the vacuum step of a blank, which is the same stack with a layer of HfO₂, less this stack's.", "check_against_measurements": "This method missed its check: for six elements, differences between mean shifts were 0.32 V off, where 0.25 was allowed and predicting no change gives 0.44. That supports a large change's direction, and not its size. The other quantities are unchecked. No measured shift was compared for Mo.", "limits": "There is no silicon channel, gate metal or fixed charge, and the layer was put at the interface by hand. The potentials have no explicit long-range electrostatics. PET-MAD's energies favour large dipoles more than r²SCAN's do, so it probably exaggerates differences between layers. The slab's free faces can set its gap. The melt's height is fixed by an assumed volume for each oxide, which the added thickness mostly repeats.", "note": "This is one small glass. Its step scatters from glass to glass by 0.6 to 1.2 V, depending on the layer, so only the mean of many is a prediction. A state's shares are as the DFT code divides it among the atoms, and another division would give other shares.", "zero_of_the_shifts": "The blank only adds HfO₂ to HfO₂, which should shift nothing, yet its vacuum step lies 0.26 ± 0.05 V from that of the stack with no layer, for an unknown cause. So the zero of these shifts is unsure by about that much, and those from the blank were mostly more negative than the measured ones.", "threshold_shift_of_all_cells_V": {"mean": -0.332, "standard_error": 0.071, "cells": 123, "mean_from_the_stack_with_no_layer": -0.061}, "r2SCAN": {"vacuum_step_hafnia_less_silica_eV": -1.172, "slab_gap_eV": 2.91, "highest_filled_state_shares": {"Si": 0.0, "O": 0.95, "Hf": 0.05, "Mo": 0.0, "Ta": 0.0}, "lowest_empty_state_shares": {"Si": 0.01, "O": 0.41, "Hf": 0.01, "Mo": 0.51, "Ta": 0.07}, "threshold_shift_V": -0.97, "largest_force_left_eV_per_angstrom": 0.068, "dopants": {"Mo": {"effective_coordination_number": 3.85, "oxygen_bond_angstrom": 1.764, "share_of_its_oxygens_on_Si": 0.12, "share_of_its_oxygens_on_Hf": 0.25}, "Ta": {"effective_coordination_number": 4.83, "oxygen_bond_angstrom": 1.916, "share_of_its_oxygens_on_Si": 0.33, "share_of_its_oxygens_on_Hf": 0.21}}, "Si_O_Si_bridges": 42, "oxygens_on_one_Si": 12, "O_O_bonds": 0}, "structure_from_the_learned_potentials": {"cell_angstrom": [10.5, 10.5, 30.0], "elements": "Si Si O O O Si O Si Si O O Si O O Si O O O O O O Si O O Si Si Si Si O O O Si O O O O Si O Si O O O O O Si O O O Si O O Si O Si O O Si O O O Si O Si O O O O O Si O Si O Hf O Hf O O O O O O O O O Hf Hf Hf Hf O O O O O O O Hf Hf Hf O O O O O Hf Hf O O O O Hf O Hf O O O Hf O Hf Hf O Hf O O Hf O O O O Hf Hf Hf O Hf O O O O O Hf O Hf O O O Mo O Mo O Ta Ta O O O O O O O O O Ta Ta O O O O O O O Ta Ta O O O", "tags": "11010011101110000100101101000010011000100000001101111100010111110011101111111111112121212122211211222122222122221212212212121221212111212111122211111111111111111111111111111", "positions_angstrom": [[0.164, 7.925, 12.297], [5.733, 7.566, 9.51], [6.332, 1.3, 5.175], [3.562, 4.871, 11.838], [5.314, 8.679, 8.383], [4.929, 1.329, 6.029], [4.845, 2.564, 11.265], [7.712, 4.833, 10.283], [0.335, 0.47, 12.609], [9.841, 3.925, 6.902], [6.07, 4.764, 10.533], [7.263, 1.496, 17.771], [1.11, 3.88, 11.47], [1.359, 10.039, 5.422], [8.41, 9.022, 7.369], [3.289, 8.158, 5.602], [5.456, 6.79, 6.399], [8.515, 6.28, 10.242], [3.045, 9.826, 7.615], [9.927, 9.384, 6.94], [4.439, 6.726, 9.976], [8.284, 3.799, 7.364], [2.531, 1.89, 10.397], [8.352, 4.652, 14.281], [10.483, 0.13, 6.067], [4.453, 0.309, 13.783], [7.74, 1.018, 5.95], [6.879, 6.454, 7.093], [4.402, 2.863, 6.109], [0.426, 1.409, 6.937], [0.175, 1.378, 11.235], [3.821, 6.833, 6.381], [3.861, 0.31, 5.339], [5.952, 4.248, 13.022], [5.747, 7.688, 14.593], [8.003, 7.577, 6.764], [0.567, 2.962, 7.329], [3.082, 6.84, 7.86], [1.044, 2.545, 10.472], [7.867, 2.301, 6.936], [8.279, 9.181, 8.962], [9.19, 0.723, 5.196], [6.716, 6.516, 8.712], [3.444, 5.372, 5.755], [4.472, 10.071, 8.388], [1.948, 3.514, 6.754], [7.638, 2.309, 13.613], [4.388, 0.153, 9.878], [2.856, 9.693, 5.985], [9.277, 3.996, 17.115], [8.245, 4.099, 11.663], [3.45, 5.832, 9.02], [6.727, 8.108, 10.678], [7.534, 3.819, 13.1], [8.104, 3.951, 8.956], [0.556, 2.949, 8.947], [3.469, 4.04, 6.704], [0.899, 9.42, 12.425], [7.447, 10.14, 6.731], [9.821, 7.548, 13.609], [5.04, 4.144, 11.658], [1.396, 1.342, 13.538], [1.977, 5.276, 11.402], [1.207, 6.625, 11.983], [3.98, 4.497, 8.21], [5.157, 0.792, 7.563], [2.106, 5.526, 9.811], [6.068, 0.117, 13.848], [3.909, 1.263, 10.953], [7.414, 4.981, 6.668], [8.321, 7.948, 10.206], [9.596, 8.33, 11.102], [7.579, 6.384, 20.714], [4.036, 1.78, 14.354], [7.649, 1.112, 20.676], [2.399, 5.274, 20.899], [9.257, 10.439, 20.714], [7.643, 7.888, 19.307], [4.157, 10.258, 19.154], [0.715, 7.736, 19.252], [5.853, 5.295, 20.978], [9.432, 2.563, 21.08], [2.382, 9.52, 24.816], [5.878, 7.823, 21.161], [2.38, 2.835, 23.291], [2.399, 3.923, 19.349], [5.88, 8.084, 23.296], [9.497, 8.835, 19.352], [4.13, 6.681, 22.81], [6.017, 2.56, 20.996], [9.382, 9.516, 24.821], [7.63, 9.203, 23.003], [2.38, 1.459, 24.763], [5.954, 10.496, 20.938], [5.112, 5.668, 16.407], [4.132, 0.17, 24.388], [2.475, 8.989, 19.401], [9.339, 3.886, 19.405], [2.381, 6.71, 24.766], [0.631, 9.203, 23.0], [0.634, 6.682, 22.809], [2.323, 4.554, 17.321], [0.63, 3.953, 22.998], [5.881, 2.836, 23.291], [7.632, 0.169, 24.389], [2.378, 4.268, 24.817], [7.629, 6.683, 22.81], [2.207, 2.566, 21.143], [4.13, 1.432, 22.807], [7.631, 5.419, 24.389], [0.633, 1.431, 22.805], [9.381, 2.835, 23.29], [9.309, 5.276, 20.946], [5.882, 4.264, 24.82], [3.961, 2.559, 19.323], [4.13, 5.419, 24.391], [7.632, 1.431, 22.806], [5.82, 9.032, 19.426], [0.632, 5.419, 24.388], [9.381, 6.706, 24.763], [0.638, 1.182, 20.71], [4.131, 3.954, 23.002], [10.206, 0.844, 16.411], [9.381, 8.085, 23.294], [4.155, 5.073, 19.11], [4.134, 9.206, 22.999], [9.381, 1.455, 24.759], [0.856, 2.3, 18.907], [2.382, 8.086, 23.293], [4.117, 1.113, 20.667], [0.632, 0.17, 24.387], [2.4, 7.814, 21.163], [4.139, 6.416, 20.732], [0.583, 10.285, 19.087], [5.88, 9.513, 24.825], [7.08, 0.11, 18.659], [9.382, 4.266, 24.818], [2.345, 0.002, 20.848], [5.698, 3.836, 19.404], [8.382, 2.082, 18.857], [0.622, 6.359, 20.733], [5.882, 1.454, 24.758], [7.632, 3.954, 23.001], [5.878, 6.705, 24.766], [9.707, 4.614, 15.55], [0.744, 8.895, 15.267], [6.241, 7.126, 16.093], [4.16, 7.8, 19.289], [2.505, 8.574, 15.666], [9.497, 8.063, 15.535], [8.0, 6.687, 16.012], [9.394, 0.399, 13.357], [3.872, 0.327, 12.28], [8.163, 9.266, 15.022], [7.555, 4.83, 19.177], [9.508, 8.598, 17.32], [2.875, 7.331, 17.108], [0.014, 6.15, 15.821], [5.883, 8.388, 17.257], [7.807, 0.58, 14.443], [2.34, 2.535, 14.711], [0.418, 3.522, 14.915], [6.133, 2.617, 17.843], [9.441, 7.765, 21.146], [2.241, 9.792, 17.276], [2.298, 1.965, 16.449], [3.694, 9.691, 14.688], [0.549, 4.897, 19.236], [1.07, 0.873, 17.482], [3.194, 5.647, 16.146], [2.986, 4.288, 14.709], [2.685, 6.917, 14.725], [7.574, 1.204, 16.206]]}, "structure_after_r2SCAN": {"cell_angstrom": [10.5, 10.5, 30.0], "elements": "Si Si O O O Si O Si Si O O Si O O Si O O O O O O Si O O Si Si Si Si O O O Si O O O O Si O Si O O O O O Si O O O Si O O Si O Si O O Si O O O Si O Si O O O O O Si O Si O Hf O Hf O O O O O O O O O Hf Hf Hf Hf O O O O O O O Hf Hf Hf O O O O O Hf Hf O O O O Hf O Hf O O O Hf O Hf Hf O Hf O O Hf O O O O Hf Hf Hf O Hf O O O O O Hf O Hf O O O Mo O Mo O Ta Ta O O O O O O O O O Ta Ta O O O O O O O Ta Ta O O O", "tags": "11010011101110000100101101000010011000100000001101111100010111110011101111111111112121212122211211222122222122221212212212121221212111212111122211111111111111111111111111111", "positions_angstrom": [[0.172, 7.904, 12.229], [5.731, 7.566, 9.511], [6.332, 1.3, 5.175], [3.562, 4.849, 11.794], [5.314, 8.679, 8.383], [4.929, 1.329, 6.029], [4.862, 2.552, 11.217], [7.704, 4.841, 10.267], [0.327, 0.427, 12.546], [9.841, 3.925, 6.902], [6.066, 4.77, 10.512], [7.196, 1.468, 17.648], [1.112, 3.853, 11.462], [1.359, 10.039, 5.422], [8.41, 9.022, 7.369], [3.289, 8.158, 5.602], [5.456, 6.79, 6.399], [8.511, 6.283, 10.234], [3.045, 9.826, 7.615], [9.927, 9.384, 6.94], [4.436, 6.727, 9.975], [8.284, 3.799, 7.364], [2.537, 1.899, 10.363], [8.284, 4.649, 14.235], [10.483, 0.13, 6.067], [4.42, 0.364, 13.751], [7.74, 1.018, 5.95], [6.879, 6.454, 7.093], [4.402, 2.863, 6.109], [0.426, 1.409, 6.937], [0.177, 1.341, 11.179], [3.821, 6.833, 6.381], [3.861, 0.31, 5.339], [5.934, 4.207, 12.994], [5.716, 7.669, 14.371], [8.003, 7.577, 6.764], [0.567, 2.962, 7.329], [3.082, 6.84, 7.86], [1.044, 2.528, 10.455], [7.867, 2.301, 6.936], [8.279, 9.181, 8.962], [9.19, 0.723, 5.196], [6.716, 6.516, 8.712], [3.444, 5.372, 5.755], [4.472, 10.071, 8.388], [1.948, 3.514, 6.754], [7.678, 2.28, 13.53], [4.39, 0.144, 9.874], [2.856, 9.693, 5.985], [9.188, 3.976, 17.036], [8.24, 4.097, 11.634], [3.451, 5.831, 9.018], [6.73, 8.108, 10.675], [7.514, 3.791, 13.051], [8.104, 3.951, 8.956], [0.556, 2.949, 8.947], [3.469, 4.04, 6.704], [0.919, 9.39, 12.366], [7.447, 10.14, 6.731], [9.776, 7.515, 13.506], [5.038, 4.128, 11.622], [1.363, 1.302, 13.49], [1.976, 5.251, 11.377], [1.213, 6.605, 11.944], [3.98, 4.497, 8.21], [5.157, 0.792, 7.563], [2.1, 5.508, 9.789], [6.03, 0.144, 13.782], [3.906, 1.268, 10.924], [7.414, 4.981, 6.668], [8.316, 7.949, 10.188], [9.622, 8.33, 11.033], [7.502, 6.327, 20.563], [4.01, 1.85, 14.292], [7.564, 1.048, 20.543], [2.336, 5.216, 20.747], [9.167, 10.378, 20.583], [7.562, 7.841, 19.141], [4.084, 10.216, 19.011], [0.638, 7.702, 19.125], [5.775, 5.226, 20.844], [9.362, 2.499, 20.949], [2.308, 9.436, 24.669], [5.803, 7.751, 21.001], [2.306, 2.752, 23.143], [2.332, 3.88, 19.201], [5.806, 8.001, 23.149], [9.417, 8.792, 19.229], [4.056, 6.597, 22.663], [5.942, 2.486, 20.85], [9.308, 9.432, 24.674], [7.556, 9.119, 22.856], [2.306, 1.376, 24.616], [5.88, 10.416, 20.796], [5.04, 5.686, 16.228], [4.058, 0.086, 24.241], [2.401, 8.944, 19.264], [9.267, 3.837, 19.291], [2.307, 6.626, 24.618], [0.556, 9.119, 22.853], [0.559, 6.598, 22.662], [2.259, 4.511, 17.178], [0.556, 3.869, 22.85], [5.806, 2.753, 23.143], [7.558, 0.085, 24.242], [2.304, 4.184, 24.67], [7.555, 6.599, 22.663], [2.127, 2.504, 20.99], [4.055, 1.348, 22.659], [7.557, 5.336, 24.242], [0.559, 1.347, 22.658], [9.307, 2.752, 23.143], [9.235, 5.219, 20.817], [5.808, 4.18, 24.672], [3.894, 2.517, 19.192], [4.056, 5.336, 24.244], [7.558, 1.348, 22.659], [5.743, 8.98, 19.27], [0.557, 5.335, 24.241], [9.307, 6.623, 24.616], [0.56, 1.136, 20.571], [4.057, 3.87, 22.855], [10.143, 0.828, 16.236], [9.307, 8.002, 23.147], [4.094, 5.034, 18.948], [4.06, 9.122, 22.852], [9.307, 1.372, 24.612], [0.762, 2.263, 18.761], [2.308, 8.002, 23.146], [4.049, 1.055, 20.523], [0.558, 0.086, 24.239], [2.335, 7.748, 21.012], [4.07, 6.365, 20.579], [0.482, 10.256, 18.948], [5.806, 9.43, 24.677], [6.985, 0.078, 18.514], [9.307, 4.182, 24.67], [2.265, -0.054, 20.698], [5.624, 3.79, 19.271], [8.317, 2.028, 18.734], [0.551, 6.301, 20.589], [5.808, 1.37, 24.61], [7.557, 3.87, 22.853], [5.804, 6.621, 24.618], [9.646, 4.588, 15.48], [0.692, 8.863, 15.137], [6.174, 7.136, 15.894], [4.085, 7.754, 19.126], [2.451, 8.584, 15.549], [9.438, 8.017, 15.424], [7.937, 6.672, 15.892], [9.376, 0.311, 13.258], [3.835, 0.344, 12.252], [8.081, 9.212, 14.929], [7.482, 4.784, 19.049], [9.472, 8.575, 17.192], [2.71, 7.288, 16.989], [-0.029, 6.129, 15.724], [5.764, 8.391, 17.049], [7.794, 0.543, 14.348], [2.277, 2.531, 14.641], [0.323, 3.462, 14.851], [6.073, 2.592, 17.697], [9.352, 7.695, 20.994], [2.163, 9.762, 17.171], [2.256, 1.931, 16.375], [3.661, 9.762, 14.666], [0.476, 4.848, 19.103], [0.979, 0.84, 17.346], [3.119, 5.649, 16.028], [2.821, 4.315, 14.571], [2.72, 6.959, 14.592], [7.551, 1.179, 16.096]]}, "run_times": ["melt and quench of 2 cells with the learned potential PET-MAD, 64 runs (173 atoms): 2,261 to 5,002 s each on 4 vCPUs (AMD EPYC, Intel Xeon).", "r²SCAN relaxation, 128 runs (173 atoms): 143 to 1,154 s each on 16 vCPUs (AMD EPYC, Intel Xeon).", "HSE06 single point, 4 runs (173 atoms): 465 to 1,065 s each on 16 vCPUs (AMD EPYC, Intel Xeon)."]}